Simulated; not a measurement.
{"formula": "CaIr4Sn6", "space_group": "I-42m", "property": "orbital make-up of the electronic states", "method": {"name": "r²SCAN, with Löwdin's projections of the states", "program": "our DFT code", "known_error": "In our tests on 61 crystals, our DFT code and VASP agreed within 0.05 eV on a centre and 1 point on a share nine times in ten, but another choice of orbitals often changes a share by 10 to 60% of itself, and typically moves a centre by 0.1 eV, or by 0.3 for an early metal's d and 0.7 for a metal's p."}, "notes": ["Our DFT code projects the states on free atoms' orbitals, made orthogonal by Löwdin's method, and our own script averages over energy, so counts and shares are approximate.", "A shell's centre is the mean energy of the middle 80% of its filled states, over all its element's atoms, and its marks are the means around their 10% and 90% points. Its count includes its share of the bonds, so a formally empty shell has one too.", "Energies are from the Fermi level, and states are counted down to −12 eV, or −17 for Sn 5s and Sn 5p. A shell may have gaps between its marks, so its centre is a mean and needn't be a level. Weight in a distant band can pull a mark far out, and the centre too.", "Densities of states are of both spins, and are converged to about 5%, except beside narrow peaks and in dips. Those at the Fermi level are averaged over about 0.1 eV, so beside a steep edge they take in its tail.", "The rest of the states lies in shells that aren't named, such as most elements' outer s, or in no orbital, as between the atoms. Most metals' empty p shells aren't projected on, so their neighbours' counts and shares take in part of that weight.", "The empty d shell of Ca is projected on for the shares, and not for the counts.", "The d shell of Ca is wide enough to take in part of the neighbours' states, so its weight at the Fermi level can be too high.", "These states are calculated without spin–orbit coupling, which would split Ir 5d and Sn 5p."], "values": {"filled_shells": {"Ir 5d": {"electrons_per_atom": 8.2, "centre_eV": -3.31, "lower_mark_eV": -5.7, "upper_mark_eV": -1.8}, "Sn 5s": {"electrons_per_atom": 1.4, "centre_eV": -8.17, "lower_mark_eV": -10.5, "upper_mark_eV": -3.6}, "Sn 5p": {"electrons_per_atom": 2.6, "centre_eV": -3.9, "lower_mark_eV": -7.8, "upper_mark_eV": -1.3}}, "states_at_the_fermi_level_per_eV_per_atom": 0.19, "mean_states_per_eV_per_atom_in_ranges_from_the_fermi_level": {"−1.5 to 0 eV": 0.27, "−0.3 to 0 eV": 0.2, "0 to 0.3 eV": 0.17, "0 to 1.5 eV": 0.46}, "shares_at_the_fermi_level_percent": {"Sn 5p": 47, "Ir 5d": 35, "Sn 5s": 6, "Ca 3d": 5, "the rest": 7}, "states_at_the_fermi_level_per_eV_per_atom_of_its_element": {"Ca 3d": 0.1, "Ir 5d": 0.18, "Sn 5s": 0.02, "Sn 5p": 0.17}}, "structure": {"cell": {"a": 6.988, "c": 9.683}, "sites": [["Ca", "2a", 0, 0, 0], ["Ir", "8i", 0.1826, 0.1826, 0.4211], ["Sn", "4c", 0, 0.5, 0], ["Sn", "8i", 0.1659, 0.1659, 0.7027]], "relaxed_in": "r²SCAN", "starting_structure": "a calculated one, made by putting other elements into a structure from the Materials Project or the Crystallography Open Database and relaxing it with the learned potential PET-OMat"}, "ground_state": {"method": "r²SCAN", "program": "our DFT code", "energy_above_hull_meV_per_atom": 0, "magnetic_order": "none"}, "notes_on_the_results": {"notes": ["Within 1.5 eV of the Fermi level the density of states, per eV and atom and averaged over about 0.1 eV, is highest (0.74) at +1.35 eV. Within 1.5 eV of the Fermi level it is lowest (0.11) at −0.85 eV."]}, "run_times": {"this_property": ["Our DFT code, r²SCAN single point with density of states, 2 runs (11 atoms, 7×7×7 k-mesh, 13×13×13 k-mesh for the density of states): 50 to 53 s each on 16 vCPUs (AMD EPYC).", "Of these, the runs added for the analysis of the shells (methods run: r²SCAN) used 14 vCPU-minutes.", "Of these, the runs added for the analysis of the Fermi level (methods run: r²SCAN) used 13 vCPU-minutes.", "A calculation may also rest on runs that weren't added for it."]}}